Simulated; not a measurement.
{"formula": "In4Te3", "space_group": "Pnnm", "property": "lattice thermal conductivity", "of": {"temperature_K": 300}, "method": {"name": "the phonons' Boltzmann equation with three-phonon, four-phonon and isotope scattering, and wave-like tunnelling between branches, on forces from r²SCAN+rVV10", "program": "The DFT code, phono3py 4.13 and FourPhonon 1.3, with our own scripts for the force constants", "known_error": "In our test of r²SCAN near 300 K on 44 crystals that are bonded in three dimensions, it lay typically 13% above single crystals' measured values and 50% above polycrystals', and one in ten was off by a factor of 2."}, "notes": ["The conductivity is a mean over directions, for the perfect lattice as it is at 0 K, whether or not that survives to this temperature.", "The force constants were fitted to the forces in 50 randomly displaced supercells, with Born charges found by perturbation theory with r²SCAN.", "The strongest bonds set the cubic forces' share, which says little of a loosely held atom.", "The carriers' medians are weighted by the heat that each mode carries, and that of the free path needn't be the product of the other two. These medians follow whichever modes still carry the heat, so more scattering can raise them.", "Branches are counted from the lowest at each wavevector.", "The phonons' mesh has 195 wavevectors, and a listed mode's share of the heat is that of all its equivalent wavevectors together. The modes nearest Γ also stand for the longer waves that the mesh misses, so their shares, and those of the lowest frequencies, depend on the mesh. The four-phonon rates are sampled at random, so the lifetime and share of a mode that is scattered mostly that way can be far off.", "Tunnelling between branches is in the conductivity, and is left out of the shares of the heat and of the medians.", "The grains' walls are taken to scatter every phonon. The values by axis within one grain have the bulk crystal's tunnelling.", "An element's sites are numbered in the order in which the structure lists them.", "Wavevectors q are in the reciprocal axes of the conventional cell.", "The values leave out spin–orbit coupling."], "caution": "The crystal's structure or ground state is in some doubt; see the notes after the results.", "values": {"conductivity_W_per_m_K": 0.67, "conductivity_by_axis_W_per_m_K": {"a": 0.61, "b": 0.49, "c": 0.9}, "isotopically_pure_conductivity_W_per_m_K": 0.67, "conductivity_in_100_nm_grains_W_per_m_K": 0.51, "conductivity_by_axis_within_one_100_nm_grain_W_per_m_K": {"a": 0.43, "b": 0.39, "c": 0.7}, "frequency_below_which_heat_is_carried_in_100_nm_grains_cm-1": {"50%": 23, "90%": 60}, "percent_of_heat_by_the_lowest_three_branches_in_100_nm_grains": 54, "lattice_thermal_diffusivity_mm2_per_s": 0.52, "isochoric_heat_capacity_MJ_per_m3_K": 1.27, "heat_carriers": {"median_free_path_nm": 29, "median_speed_km_per_s": 1.4, "median_lifetime_ps": 18, "percent_of_heat_capacity_that_carries_half_the_heat": 0.45}, "frequency_below_which_heat_is_carried_cm-1": {"50%": 19, "90%": 55}, "percent_of_heat_by_frequency_cm-1": {"0 to 10": 10, "10 to 20": 41, "20 to 30": 21, "30 to 40": 10, "40 to 50": 5, "50 to 60": 5, "60 to 70": 3, "over 70": 5}, "percent_of_heat_by_branch": {"1": 30, "2": 17, "3": 19, "4": 6, "5": 2, "6": 1, "7 to 84": 25}, "modes_that_carry_the_most_heat": [{"branch": 3, "at": "q = (0, 0, 1/13)", "equivalent_wavevectors": 2, "frequency_cm-1": 18, "speed_km_per_s": 3.0, "lifetime_ps": 35, "percent_of_heat": 4.7}, {"branch": 3, "at": "q = (1/5, 0, 0)", "equivalent_wavevectors": 2, "frequency_cm-1": 16, "speed_km_per_s": 2.8, "lifetime_ps": 43, "percent_of_heat": 4.3}, {"branch": 1, "at": "q = (0, 0, 1/13)", "equivalent_wavevectors": 2, "frequency_cm-1": 9, "speed_km_per_s": 1.5, "lifetime_ps": 120, "percent_of_heat": 4.3}, {"branch": 1, "at": "q = (1/5, 0, 0)", "equivalent_wavevectors": 2, "frequency_cm-1": 8, "speed_km_per_s": 1.5, "lifetime_ps": 130, "percent_of_heat": 3.9}, {"branch": 3, "at": "q = (1/5, 0, 1/13)", "equivalent_wavevectors": 4, "frequency_cm-1": 22, "speed_km_per_s": 2.7, "lifetime_ps": 21, "percent_of_heat": 3.7}, {"branch": 1, "at": "q = (1/5, 0, 1/13)", "equivalent_wavevectors": 4, "frequency_cm-1": 14, "speed_km_per_s": 1.7, "lifetime_ps": 43, "percent_of_heat": 3.1}, {"branch": 2, "at": "q = (1/5, 1/3, 1/13)", "equivalent_wavevectors": 8, "frequency_cm-1": 18, "speed_km_per_s": 1.6, "lifetime_ps": 19, "percent_of_heat": 2.5}, {"branch": 1, "at": "q = (0, 1/3, 0)", "equivalent_wavevectors": 2, "frequency_cm-1": 11, "speed_km_per_s": 1.5, "lifetime_ps": 53, "percent_of_heat": 2.4}], "heat_capacity_weighted_anharmonic_linewidth_percent_of_frequency": 3.6, "cubic_forces_at_classical_thermal_displacements_percent_of_harmonic": 24, "four_phonon_percent_of_heat_carrying_phonons_scattering": 17, "tunnelling_percent_of_conductivity": 17}, "structure": {"cell": {"a": 12.838, "b": 15.713, "c": 4.454}, "sites": [["In", "4g", 0.0257, 0.1852, 0], ["In", "4g", 0.1063, 0.4292, 0], ["In", "4g", 0.1456, 0.0375, 0], ["In", "4g", 0.1554, 0.7145, 0], ["Te", "4g", 0.3525, 0.4241, 0], ["Te", "4g", 0.3598, 0.0961, 0], ["Te", "4g", 0.3628, 0.7758, 0]], "relaxed_in": "r²SCAN+rVV10", "starting_structure": "a measured one from the Crystallography Open Database"}, "ground_state": {"method": "r²SCAN+rVV10", "program": "dft", "energy_above_hull_meV_per_atom": 0, "magnetic_order": "none"}, "notes_on_the_results": {"notes": ["The conductivity would be 20% higher without four-phonon scattering, and unchanged in the relaxation-time approximation.", "Our own correction for the longest sound waves, which phono3py's mesh samples poorly, gives 15% of the conductivity.", "Tunnelling isn't calculated again for the mean values without four-phonon scattering, with one isotope of each element and in grains, but is held at 0.12 W/(m K).", "By the fitted force constants, the lowest optical mode at Γ is 24 cm⁻¹, moving the atoms mostly along a, with 58% of its kinetic energy on In (27% on In4 and 26% on In1) and 42% on Te (30% on Te3 and 10% on Te2); and the lowest mode of the waves that double the cell, at q = (0, 1/2, 0), is 16 cm⁻¹, moving the atoms mostly along a, with 56% of its kinetic energy on In (17% on In1 and 16% on In4) and 44% on Te (18% on Te3 and 13% on Te2). Under 40 cm⁻¹ the fit can be off by tens of cm⁻¹, and can hide a weak instability.", "A separate calculation of its harmonic spectrum, by frozen waves, found no imaginary mode at its own wavevectors.", "The remaining notes are on the crystal's structure and ground state.", "The ground state's band edges weren't searched for again with spin–orbit coupling, so its gap with that may be too wide.", "In r²SCAN+rVV10, a gap as narrow as this crystal's is often half the real one, or less."]}, "run_times": {"this_property": ["Drawing of randomly displaced supercells: 2 s on 4 vCPUs (AMD EPYC).", "r²SCAN+rVV10 single point, 20 runs: from 4 s (84 atoms, 2×2×2 k-mesh) to 6 s (112 atoms, 12 k-points) on one H100 GPU, summing to 1.7 min.", "r²SCAN+rVV10 single point, 34 runs: from 41 s (84 atoms, 2×2×2 k-mesh) to 4.0 min (140 atoms, 12 k-points) on 16 vCPUs, summing to 67 min.", "r²SCAN DFPT permittivity and Born charges with their ground state (28 atoms, 60 k-points, further k-points of its own for the field's response): 7.4 min on 16 vCPUs (AMD EPYC).", "phono3py and FourPhonon, phonon Boltzmann transport with three-phonon scattering and randomly sampled four-phonon processes, after a fit of force constants to given forces (28 atoms, 195 three-phonon q-points): 5.7 min on 16 vCPUs (Intel Xeon).", "Together these used 21 vCPU-hours and 1.7 min of an H100."]}}